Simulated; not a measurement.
{"formula": "La3Ni2Si2N3", "space_group": "I4/mmm", "property": "optical response and colour of a metal", "method": {"name": "r²SCAN", "program": "dft", "known_error": "In our tests on 21 metals, its reflectance near 633 nm missed the measured one by 4 percentage points in the median, but by 19 to 28 in copper, TiN and AuAl₂, and in an earlier test by 38 in VN."}, "notes": ["The spectrum is that of independent particles, without local fields or spin–orbit coupling. The free electrons' damping isn't calculated, but taken as 0.1 eV. The transitions between bands are smeared by 0.1 eV, and their lifetimes, which would smooth peaks and dips, are left out.", "A reflectance is a flat surface's at normal incidence, and the colour is that of its mirror reflection in daylight. They and ε are means over polarisations. The film is free-standing and has that mean ε, and the sunlight is AM1.5G. The sphere is far smaller than the wavelength, and a value for a range is a mean over photon energy. The dip is the lowest clear local minimum from 390 to 750 nm, and its place is only rough.", "r²SCAN misplaces the f levels of La, so the transitions from or to them are unreliable.", "The lowest plasmon is taken as the first energy at which ε₁ rises through zero with an ε₂ under 2, or under 5 if that zero is sharp. The strongest peak of energy loss can lie far higher. Over 8 eV ε₁ often grazes zero, so the plasmon can be many eV wide, and another zero could have counted. Its energy hasn't been tested against measurement."], "values": {"unscreened_plasma_energy_of_free_electrons_eV": 3.63, "least_unscreened_plasma_energy_over_polarisations_eV": 1.74, "polarisation_of_plasmon_and_onset": "across c", "lowest_plasmon_eV": 12.75, "interband_onset_eV": null, "reflectance_percent": {"450 nm": 33, "550 nm": 29, "633 nm": 25, "650 nm": 25}, "permittivity_at_633_nm": {"ε1": 5.3, "ε2": 5.7}, "dip_in_reflectance": {"wavelength_nm": 620, "reflectance_percent": 24}, "interband_ε2": {"0.5 eV": 6.1, "0.75 eV": 2.8, "1 eV": 3.1, "1.25 eV": 2.8, "1.5 eV": 5.5, "2 eV": 5.3, "3 eV": 7.5, "5 eV": 5.8}, "colour_CIELAB": {"L*": 60, "a*": -4, "b*": -6, "C*": 7}, "sunlight_absorbed_by_an_opaque_piece_percent": 61, "daylight_through_a_10_nm_film_percent": 51, "width_of_hyperbolic_range_eV": 0.51, "absorption_of_a_small_sphere_in_water_um2_per_um3": {"400 to 700 nm": 12, "700 to 1350 nm": 14}, "mean_interband_ε2_from_800_to_2500_nm": 3.4}, "structure": {"cell": {"a": 3.806, "c": 22.01}, "sites": [["La", "2a", 0, 0, 0], ["La", "4e", 0, 0, 0.3807], ["Ni", "4d", 0, 0.5, 0.25], ["Si", "4e", 0, 0, 0.1935], ["N", "2b", 0, 0, 0.5], ["N", "4e", 0, 0, 0.1134]], "relaxed_in": "r²SCAN", "starting_structure": "a calculated one from the Open Quantum Materials Database"}, "ground_state": {"method": "r²SCAN", "program": "dft", "energy_above_hull_meV_per_atom": 0, "magnetic_order": "none"}, "notes_on_the_results": {"notes": ["The free electrons' plasma energy is 3.63 eV (4.3 across c and 1.7 along c). The plasmon is given for light polarised across c, where the crystal conducts best. That polarisation's ε₁ first rises through zero at 1.38 eV, but with an ε₂ of 2.6 that is too damped to count as a plasmon. With such a loss a zero counts only if its width is under a fifth of its energy, and this one's width is 0.28 eV, which depends on the assumed damping. The lowest zero that is sharp, or has little loss, is the plasmon at 12.75 eV.", "Up to 8 eV, the mean ε₂ of the transitions between bands has local peaks of 7.9 at 1.7 eV, 8.5 at 2.8 eV, 7.3 at 4.6 eV and 8.2 at 6.0 eV. For light polarised across c, the ε₂ of the transitions between bands is already over 1 at 0.3 eV, the lowest energy that is looked at, so no onset is given. A clear window, in which it stays under 1 just above the plasmon, is looked for only where the plasmon lies under 5 eV.", "At 633 nm, by axis, ε is 4.3 + 3.1i across c and 7.2 + 11i along c. Depending on the polarisation, it reflects 18% across c and 38% along c, a contrast of 20 points.", "Between 0.5 and 5 eV, a small sphere of it in water absorbs with its most prominent peak at 1.22 eV, where its cross-section for each volume is 37 μm² per μm³ and ε is −3.5 + 2.4i for the polarisation that absorbs most. The sphere's plasmon needs ε₁ near −3.5 and a small ε₂.", "From 0.75 eV to 1.26 eV the crystal is hyperbolic: ε₁ is negative for one polarisation and positive for another, and in both larger in size than ε₂. The loss matters least at 1.16 eV, where ε is −5.2 + 2.5i across c and 12 + 5.9i along c. Its lower end is set by the positive ε₁, and just beyond it ε is 6.5 + 6.6i along c. Its upper end is set by the negative ε₁, and just beyond it ε is −2.3 + 2.4i across c."]}, "run_times": {"this_property": ["r²SCAN single point with independent-particle optics (10 atoms, 400 k-points, 100-point k-mesh for the optics, 143 bands, k·p interpolation between the k-points): 71 s on 4 vCPUs (AMD EPYC)."]}}